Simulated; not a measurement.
{"formula": "La5Si3", "space_group": "P6_3/mcm", "property": "magnetic ground state among collinear orders", "method": {"name": "r²SCAN", "program": "dft", "known_error": "On metals with no moment on V to Ni or in an f shell in our tests, it told rightly whether a magnet has a net moment or is an antiferromagnet in 4 of 7, gave moments to 7 of 18 that have no magnetic order, and made weak magnets' moments several times too large. Its competing phases and elements may have used one too. Put on one zero, their energies agreed within 0.13 meV per atom in nine of ten, but about one magnetic run in fifty ended in another state."}, "notes": ["The moments are spins alone, and a site's is that within a sphere whose radius is about 0.4 of its atom's shortest bond.", "A label such as La1 counts that element's sites, in the structure's order.", "The polarisation is averaged over about 0.1 eV.", "A real form can lie above another if it is made at high pressure or temperature. DFT can also misrank two forms, as r²SCAN puts rutile above anatase, and hcp Co above bcc.", "r²SCAN can give a metal moments that are too large, or that the real one lacks, and can choose the wrong order."], "caution": "Some of these results are doubtful; see the notes after them.", "values": {"magnetic_order": "ferromagnetic", "kind_of_order_is_decided_in_this_method": false, "net_moment_μB_per_formula_unit": 2.44, "magnetisation_T": 0.12, "site_moments_μB": {"La1": 0.21, "La2": 0.18, "Si": -0.03}, "spin_polarisation_at_fermi_level_percent": 34, "list_of_orders": [{"order": "parallel spins", "energy_meV_per_magnetic_atom": 0}, {"order": "parallel spins (0.2 μB on only 2/5 of the La)", "energy_meV_per_magnetic_atom": 3.8}, {"order": "no moments", "energy_meV_per_magnetic_atom": 26}]}, "structure": {"cell": {"a": 9.05, "c": 6.808}, "sites": [["La", "4d", "1/3", "2/3", 0], ["La", "6g", 0.2611, 0, 0.25], ["Si", "6g", 0.6147, 0, 0.25]], "relaxed_in": "r²SCAN", "starting_structure": "a calculated one from the Materials Project"}, "ground_state": {"method": "r²SCAN", "program": "dft", "energy_above_hull_meV_per_atom": 31}, "notes_on_the_results": {"notes": ["By their coarse meshes of k-points, the list's energies can be several meV off.", "The crystal lies 31 meV per atom above another structure of this formula, a measured one (COD 1531377) in space group I4/mcm.", "The magnetic order is undecided, since the lowest states are too close to rank with confidence. One of them has a net moment of 0.7 μB per formula unit, and the values are for another.", "This is the lowest state found from nine collinear starts. The list's distances and energies, per La, are from rougher runs with fewer k-points, on the structure relaxed from parallel spins. With the two compared states relaxed and with the full k-points, the best other state lies 13.6 meV per La higher."]}}